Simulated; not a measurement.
{"formula": "ScCuIn", "space_group": "P-62m", "property": "relaxed structure and formation energy", "method": {"name": "r²SCAN", "program": "dft", "known_error": "On alloys and other crystals with few anions or none in our tests, it missed measured formation enthalpies by 0.05 eV per atom and volumes by 1.5% on average. Its competing phases and elements may have used any of our builds. Put on one zero, their energies agreed within 0.13 meV per atom in nine of ten, but about one magnetic run in fifty ended in another state."}, "notes": ["A learned potential took the relaxation's first steps, and DFT finished it. No distortion of lower symmetry was looked for, except any that an order of spins or orbitals brings, so the crystal may be unstable against one.", "The hull is built from a list of measured and predicted phases of these elements, in the same method. Most of those were relaxed by a learned potential and then loosely by DFT, which in a few left the potential's cell as it was.", "In our tests the cohesive energies of 22 transition metals missed by 0.4 eV per atom on average, and a compound carries its elements' errors in proportion.", "The states at the Fermi level are averaged over about 0.1 eV.", "A label such as Cu1 counts that element's sites, in the structure's order.", "The formation energy is relative to hcp Sc (ferromagnetic in r²SCAN, unlike the real metal; the moments lower that metal by about 40 meV per Sc atom), fcc Cu and tetragonal In."], "caution": "Some of these results are doubtful; see the notes after them.", "values": {"formation_energy_eV_per_atom": -0.434, "energy_above_hull_meV_per_atom": 0, "cohesive_energy_eV_per_atom": 3.87, "band_gap_eV": 0.0, "states_at_fermi_level_per_eV_per_atom": 0.33, "unenhanced_sommerfeld_coefficient_mJ_per_K2_per_mol_of_atoms": 0.77, "density_g_per_cm3": 6.71, "volume_Å3_per_atom": 18.41, "magnetic_order": "none", "dimensions_of_bonding": 3, "is_polar": false, "nearest_neighbours_Å": {"Cu–In": 2.65, "Sc–Cu": 2.86}, "neighbours": {"Sc": "5 Cu (4 at 2.86 and 1 at 2.94 Å), 6 In (2 at 3.01 and 4 at 3.14 Å) and 2 Sc at 3.53 Å", "Cu1": "6 In at 2.65 Å and 3 Sc at 2.94 Å", "Cu2": "3 In at 2.72 Å and 6 Sc at 2.86 Å", "In": "4 Cu (2 at 2.65 and 2 at 2.72 Å) and 6 Sc (2 at 3.01 and 4 at 3.14 Å)"}, "shortest_distances_of_other_pairs_Å": {"In–In": 3.43, "Cu–Cu": 3.53}, "lowest_mixture_of_other_formulas": [{"formula": "ScIn", "space_group": "P4/mmm", "share_of_atoms": 0.5, "formation_energy_eV_per_atom": -0.556, "structure_is_from": "the Materials Project"}, {"formula": "ScCu4In", "space_group": "F-43m", "share_of_atoms": 0.5, "formation_energy_eV_per_atom": -0.3, "structure_is_from": "the Materials Project"}], "energy_above_that_mixture_meV_per_atom": -6}, "structure": {"cell": {"a": 7.36, "c": 3.531}, "sites": [["Sc", "3f", 0.3998, 0, 0], ["Cu", "1a", 0, 0, 0], ["Cu", "2d", "1/3", "2/3", 0.5], ["In", "3g", 0.7312, 0, 0.5]], "relaxed_in": "r²SCAN", "before_relaxation": {"source": "a calculated one from the Open Quantum Materials Database", "space_group": "P-62m", "cell": {"a": 7.437, "c": 3.508}, "sites": [["Sc", "3f", 0.3972, 0, 0], ["Cu", "1a", 0, 0, 0], ["Cu", "2d", "1/3", "2/3", 0.5], ["In", "3g", 0.7286, 0, 0.5]]}}, "notes_on_the_results": {"notes": ["Learned potentials relaxed some other structures of this formula and put them higher, and DFT didn't calculate them, so one may still be lower.", "No lower state came from starting with parallel spins."]}, "run_times": {"relaxation_and_ground_state": ["The learned potential PET-MAD, first guess at the structure, which DFT may not use (9 atoms): 14 s on 4 vCPUs (AMD EPYC).", "r²SCAN single point, 5 runs (9 atoms): from 11 s (250 k-points, light settings) to 20 s (686 k-points) on 4 vCPUs (AMD EPYC), summing to 85 s.", "r²SCAN relaxation (9 atoms, 275 k-points, 6 steps): 26 s on 4 vCPUs (AMD EPYC).", "r²SCAN relaxation (9 atoms, 686 k-points, 5 steps): 15 s on 16 vCPUs (AMD EPYC).", "r²SCAN single point with band energies (9 atoms, 297 k-points, bands at 140 k-points): 11 s on 16 vCPUs (AMD EPYC).", "Together these used 15 vCPU-minutes."]}}